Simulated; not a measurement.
{"formula": "FeCo3Ir", "space_group": "C2/m", "property": "Bader charges", "method": {"name": "r²SCAN, with Bader's analysis of the density", "program": "our DFT code", "known_error": "In our tests on over 100 crystals, our DFT code's and VASP's mean charges of an element differed by 0.01 e in the median, and by about 0.3 e at most, in perchlorates, where our DFT code's match a calculation with all the electrons."}, "notes": ["Sites are numbered by element in the order of the structure's list, and are given only where an element's atoms differ by 0.05 e or more.", "A Bader charge is not an oxidation state: in a salt it's usually smaller, and in an alloy it also counts how the atoms share the space.", "Our own script averages the atoms' charges, and gives any maximum of the density on a bond between two like atoms of a non-metal or metalloid to those atoms.", "Electrons between the atoms, as in an electride, count as an atom's unless the density has a maximum there.", "The values leave out spin–orbit coupling.", "The remaining notes are on the crystal's structure and ground state.", "r²SCAN puts the magnetic metals Cr, Fe and Co too low in energy beside many of their compounds, so one that has been made can seem unstable, most of all where that element is among its competing phases.", "The magnetic orders were compared without spin–orbit coupling, which is strong on Ir, and can change which is lowest.", "r²SCAN can give a metal moments that are too large, or that the real one lacks, and can choose the wrong order."], "structure": {"cell": {"a": 8.066, "b": 3.641, "c": 8.159, "beta": 89.17}, "sites": [["Fe", "4i", 0.0454, 0, 0.349], ["Co", "4i", 0.1461, 0, 0.0464], ["Co", "4i", 0.3493, 0, 0.4497], ["Co", "4i", 0.4457, 0, 0.1423], ["Ir", "4i", 0.2545, 0, 0.752]], "relaxed_in": "r²SCAN", "starting_structure": "a calculated one from the Alexandria database"}, "values": {"mean_charges_e": {"Fe": 0.45, "Co": 0.16, "Ir": -0.95}, "charges_of_unlike_sites_e": {"Co1": 0.18, "Co2": 0.13, "Co3": 0.18}, "mean_basin_volumes_Å3": {"Fe": 10.4, "Co": 10.7, "Ir": 17.4}}, "ground_state": {"method": "r²SCAN", "program": "our DFT code", "energy_above_hull_meV_per_atom": 93, "magnetic_order": "ferromagnetic"}, "run_times": {"this_property": ["Our DFT code, r²SCAN single point with Bader charges (10 atoms, 800 k-points, spin-polarised): 79 s on 16 vCPUs (Intel Xeon)."]}}